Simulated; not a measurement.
{"formula": "ZnSb2F12", "space_group": "P-1", "property": "electric field gradients and quadrupole couplings", "method": {"name": "r²SCAN+rVV10", "program": "dft", "known_error": "In our tests on 74 crystals, 83 quadrupole couplings of various elements lay typically 10% from the measured ones, and within 25% four times in five, though small ones can be far off."}, "notes": ["The gradients are for atoms at rest. Vzz is the tensor's principal value of largest size. A coupling is the size of eQVzz/h, for the isotope's tabulated quadrupole moment Q (Stone, IAEA, INDC(NDS)-0833, 2021). A site's number counts its element's sites in the structure's order.", "Spin–orbit coupling is left out, which can move the gradients at and beside Sb. In our tests it moved some heavy elements' by next to nothing, and Bi's in Bi₂Se₃ by over half.", "The remaining notes are on the crystal's structure and ground state.", "The gap of a halide in r²SCAN+rVV10 is typically 25 to 35% too narrow, by our tests."], "values": {"sites": {"Zn": {"Vzz_1e21_V_per_m2": -1.04, "asymmetry": 0.72, "isotope": "67Zn", "quadrupole_coupling_size_MHz": 3.05, "highest_NQR_line_MHz": 0.846}, "Sb": {"Vzz_1e21_V_per_m2": 5.23, "asymmetry": 0.21, "Vzz_axis": "at 60° to its shortest bond (to F)", "isotope": "121Sb", "quadrupole_coupling_size_MHz": 68.7, "highest_NQR_line_MHz": 20.4}, "F1": {"Vzz_1e21_V_per_m2": 15.9, "asymmetry": 0.2}, "F2": {"Vzz_1e21_V_per_m2": 18.3, "asymmetry": 0.02}, "F3": {"Vzz_1e21_V_per_m2": 16.7, "asymmetry": 0.16}, "F4": {"Vzz_1e21_V_per_m2": 17.2, "asymmetry": 0.02}, "F5": {"Vzz_1e21_V_per_m2": 15.0, "asymmetry": 0.26}, "F6": {"Vzz_1e21_V_per_m2": 17.4, "asymmetry": 0.02}}}, "structure": {"cell": {"a": 4.925, "b": 5.368, "c": 8.499, "alpha": 74.48, "beta": 89.79, "gamma": 62.98}, "sites": [["Zn", "1a", 0, 0, 0], ["Sb", "2i", 0.2621, 0.5117, 0.7331], ["F", "2i", -0.0002, 0.7324, 0.8714], ["F", "2i", 0.036, 0.2588, 0.4489], ["F", "2i", 0.068, 0.2632, 0.8011], ["F", "2i", 0.4539, 0.7454, 0.7134], ["F", "2i", 0.4595, 0.7435, 0.061], ["F", "2i", 0.4606, 0.7447, 0.3698]], "relaxed_in": "r²SCAN+rVV10", "starting_structure": "a guess, made by putting other elements into another crystal's structure, and relaxing or resizing it with learned potentials"}, "ground_state": {"method": "r²SCAN+rVV10", "program": "dft", "energy_above_hull_meV_per_atom": 0, "magnetic_order": "none"}, "notes_on_the_results": {"notes": ["By Löwdin's projections, Sb's p orbital along the axis of Vzz holds 0.48 electrons, and the two across it 0.49 each on average. These counts move charge from anions to cations, so they compare only between sites with like neighbours, and to about 0.03 electron. In our tests an imbalance of under 0.2 electron followed the gradient poorly."]}, "run_times": {"this_property": ["r²SCAN+rVV10 single point with electric field gradients (15 atoms, 224 k-points): 11 s on 16 vCPUs (AMD EPYC).", "r²SCAN+rVV10 single point (15 atoms, 224 k-points): 13 s on 16 vCPUs (AMD EPYC).", "Together these used 6.4 vCPU-minutes."]}}